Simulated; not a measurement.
{"formula": "Gd2SiO4(CO3)", "space_group": "P-1", "property": "Mössbauer parameters", "of": {"nucleus": "155Gd"}, "method": {"name": "r²SCAN", "program": "dft", "known_error": "In our tests its isomer shifts missed 17 measured ones by 0.02 mm/s on average, of a range of 0.7."}, "notes": ["The parameters are for atoms at rest. Velocities are for the γ ray of 86.5 keV. The coupling is eQVzz, for the ground level's tabulated quadrupole moment Q of +1270 mb (Stone, IAEA, INDC(NDS)-0833, 2021). A site's number counts its element's sites in the structure's order.", "The isomer shift is against a source in SmPd₃, from the density at the nucleus by a straight line that is fitted to the measured shifts of 17 sites. Thirteen of those sites are in closely related silicides, and none is in an oxide. In our tests on three metals, Vzz was 0.4 to 1.6 times the measured one.", "Spin–orbit coupling is left out, which can move the gradients at and beside Gd. In our tests it moved some heavy elements' by next to nothing, and Bi's in Bi₂Se₃ by over half.", "The gradients are those of the magnetic state, whose order, uneven filling of the orbitals or slight distortion can give a site a gradient or an asymmetry that the structure's symmetry forbids.", "The remaining notes are on the crystal's structure and ground state.", "The gap in r²SCAN is typically 20 to 30% too narrow, by our tests.", "r²SCAN can choose the wrong magnetic order, or give one to a crystal that really has none."], "structure": {"cell": {"a": 6.538, "b": 6.629, "c": 6.749, "alpha": 95.47, "beta": 116.58, "gamma": 92.09}, "sites": [["Gd", "2i", 0.2382, 0.3371, 0.3061], ["Gd", "2i", 0.249, 0.0878, 0.7965], ["Si", "2i", 0.2391, 0.8444, 0.2619], ["C", "2i", 0.3076, 0.591, 0.7669], ["O", "2i", 0.0129, 0.254, 0.9291], ["O", "2i", 0.1607, 0.7182, 0.7512], ["O", "2i", 0.1675, 0.0168, 0.4096], ["O", "2i", 0.236, 0.4082, 0.6646], ["O", "2i", 0.3792, 0.6736, 0.4118], ["O", "2i", 0.3814, 0.9685, 0.1592], ["O", "2i", 0.4772, 0.3555, 0.1211]], "relaxed_in": "r²SCAN", "starting_structure": "a guess, made by putting other elements into another crystal's structure, and relaxing or resizing it with learned potentials"}, "values": {"sites": {"Gd1": {"isomer_shift_mm_per_s": 0.58, "quadrupole_coupling_mm_per_s": 8.96, "Vzz_1e21_V_per_m2": 20.4, "asymmetry": 0.54, "Vzz_axis": "at 86° to its shortest bond (to O)"}, "Gd2": {"isomer_shift_mm_per_s": 0.58, "quadrupole_coupling_mm_per_s": -3.55, "Vzz_1e21_V_per_m2": -8.06, "asymmetry": 0.12, "Vzz_axis": "towards a neighbouring O"}}, "mean_isomer_shift_mm_per_s": 0.58}, "ground_state": {"method": "r²SCAN", "program": "dft", "energy_above_hull_meV_per_atom": 0, "magnetic_order": "antiferromagnetic"}, "notes_on_the_results": {"notes": ["No hyperfine field is given, since in our tests at Eu and Gd its contact part was 3 to 8 times the whole measured field."]}, "run_times": {"this_property": ["r²SCAN single point with electric field gradients (22 atoms, 168 k-points, spin-polarised): 3.5 min on 16 vCPUs (Intel Xeon)."]}}